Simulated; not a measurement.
{"formula": "LiGaW2O8", "space_group": "P2/c", "property": "point defect", "of": {"defect": "Tb on Li's site"}, "method": {"name": "HSE06 supercell at one k-point, with the atoms held where r²SCAN left them after a search in PBEsol, and corrected for its size, with the 4f electrons of Tb held in the core, as many as Tb³⁺ has", "program": "VASP 6.6.1, with our DFT code for the band gap and the permittivities, and pydefect 0.10.1 for the correction", "known_error": "This sort of defect wasn't checked systematically, but donors' levels deeper than 0.1 eV were 0.3 eV from measured ones on average, and anion vacancies' 0.5 eV; any level at which the 4f shell of Tb gains or loses an electron is missing, and so is any charge that needs one."}, "notes": ["Charges from +2 to −4 were calculated, in a supercell of 96 atoms whose images lie 10.9 Å apart. There, at one mean-value k-point, away from Γ, VASP relaxed 29 defect structures with PBEsol, and then, with r²SCAN, the best at each charge that the defect held. A relaxation stops, often at its first step in the second functional, once it is predicted to gain under 4 meV more in the first or 8 meV in the second, and that gain is counted. One that runs out of steps may have up to 50 meV left. The size correction (after Kumagai and Oba) uses a static permittivity of 13 to 21 by axis.", "The remaining notes are on the crystal's structure and ground state.", "A real form can lie above another if it is made at high pressure or temperature. DFT can also misrank two forms, as r²SCAN puts rutile above anatase, and hcp Co above bcc.", "In a wide-gap oxide of Ti, V, Nb, Ta, Mo or W, the gap in r²SCAN is typically 0 to 15% below the measured edge of absorption, by our tests."], "caution": "Some of these results are doubtful; see the notes after them.", "values": {"stable_charges": null, "transition_levels": null}, "structure": {"cell": {"a": 9.3, "b": 5.665, "c": 4.884, "beta": 90.41}, "sites": [["Li", "2e", 0, 0.16, 0.25], ["Ga", "2f", 0.5, 0.1681, 0.25], ["W", "4g", 0.2498, 0.316, 0.7429], ["O", "4g", 0.1278, 0.1203, 0.6007], ["O", "4g", 0.1524, 0.4005, 0.0589], ["O", "4g", 0.3698, 0.3799, 0.426], ["O", "4g", 0.3861, 0.1186, 0.9105]], "relaxed_in": "r²SCAN", "starting_structure": "a calculated one from the Materials Project"}, "ground_state": {"method": "r²SCAN", "program": "our DFT code", "energy_above_hull_meV_per_atom": 7, "magnetic_order": "none"}, "notes_on_the_results": {"notes": ["VASP then ran HSE06 on four of the defect's structures and on the perfect cell, with the atoms held. Those are the states that were stable in r²SCAN or might become so, and the hybrid hasn't tested any other charge. The valence-band top is the perfect cell's highest level, moved by r²SCAN's step from its k-point to the true top, and the gap of 4.7 eV is HSE06's by our DFT code. These values leave out spin–orbit coupling, which narrows the ground state's gap by 0.02 eV.", "Its levels in HSE06 aren't settled, since not every run finished soundly.", "Counting from the valence-band top, the study from r²SCAN's energies, in the same gap, has (+2/+1) at 3.59 eV; (+1/0) unsettled at 4.24 eV. That study's energy at a charge of +1 isn't plain r²SCAN's, whose self-interaction tends to spread a carrier. The trapped electron's energy is taken from its orbital, as calculated in the same structure without that carrier.", "These further numbers aren't settled. By HSE06's own states, at +2, +1 and 0, (+2/+1) lies 0.91 eV below the conduction-band bottom, and (+1/0) lies 0.60 eV below the conduction-band bottom.", "The remaining notes are on the crystal's structure and ground state.", "The crystal lies 7 meV per atom above another structure of this formula, one built by analogy with a form of LiInW₂O₈, in space group C2/c."]}, "run_times": {"this_property": ["Our DFT code, r²SCAN single point (24 atoms, 36 k-points): 10 s on 4 vCPUs (AMD EPYC).", "Our DFT code, HSE06 single point with band energies (24 atoms, 24 k-points, bands at 5 k-points): 92 s on 16 vCPUs (AMD EPYC).", "Our DFT code, r²SCAN single point with band energies (24 atoms, 72 k-points, bands at 4 k-points): 18 s on 4 vCPUs (AMD EPYC).", "Our DFT code, r²SCAN DFPT Γ-point phonons, permittivity and Born charges with their ground state (24 atoms, 36 k-points, further k-points of its own for the field's response): 53 s on 16 vCPUs (AMD EPYC).", "pydefect, finite-size charge corrections, 37 runs: 2 to 4 s each on 4 vCPUs, summing to 84 s.", "Its runs, timed or not, include those on the perfect crystal, and the semilocal search for the defect's structures."]}}